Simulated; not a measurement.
{"step": "CO2* → CO* + O*", "face": "ScSi(010)", "about": "Part of a network of reactions for the thermal atomic layer deposition of ScSi on itself. The slab was cut from the crystal at rev-vdW-DF2's lattice (a = 3.975, b = 9.870, c = 3.658 Å), and is 7.6 Å thick, with its lowest 50% of atoms held and Sc and Si outermost. In rev-vdW-DF2 it had the lowest surface energy of 26 endings of 9 low-index faces that aren't polar, each in its smallest cell, at chemical potentials midway between those of the film's equilibria with its two neighbouring solids. In rev-vdW-DF2's tests of this slab with Cl, CO and an adatom, a finer k-mesh than the energies' moved an energy of adsorption by up to 0.01 eV (0.6%), a wider cell (where the site was the same) by 0.007 eV (0.3%), and more held layers by 0.02 eV (1.1%), where the percentages are of those energies' mean size. Its low work function can bring the program's warning of density in the vacuum, but 7.5 Å more vacuum moved the energies of HN(CH₃)₂, CH₃ and Br by at most 0.001 eV (0.1% of their binding).", "method": "Plane-wave PAW DFT in our DFT code. rev-vdW-DF2 made the structures and vibrations, from starts that learned potentials proposed, and r²SCAN+rVV10, optB88-vdW and RPBE are single points on those structures. optB88-vdW is close kin to rev-vdW-DF2, so their agreement shows little, and RPBE has no dispersion, so it binds large fragments too weakly. A star marks what is adsorbed. Each fragment is alone in its cell on a clean face, where a film that grows is crowded and rough. Energies are electronic, with no zero-point energy unless they say so. The slab is Sc32Si32, with its lowest 32 atoms held, in a cell of 1.16 nm² by 22.5 Å, with a dipole correction. Its k-mesh is 2×2 shifted for structures and 3×3 for energies, which are extrapolated from a Gaussian smearing of 0.2 eV. Each energy had a search for lower electronic states. rev-vdW-DF2's also tested for a magnet, and the other methods have spin only where it found one. Wavenumbers are with the slab held still, so by the reduced mass the stretch of a bond to one of its atoms is too low, by up to about half where that atom is much the lighter. Reactants and products are each at their lowest found, and apart, from runs that aren't among those timed here. Free molecules and solids were relaxed in rev-vdW-DF2 too, in cells and meshes of their own, and each method has one cutoff for them and the slab. Atoms count as bonded within 1.22 times the sum of their covalent radii plus 0.1 Å, and hollows of different stacking aren't told apart.", "search": "The learned potential PET-MAD began 18 scans and 40 guesses with the bonds half made, and refined the lowest, which it also tried at 24 other places. Another learned potential climbed from 32 copies of the lowest tops. DFT tried 3 of the lowest paths, and a lower one may exist. Moves between sites and conformers are taken to be faster than the step. One calculator jumped between all these structures, which is the likely cause of any warning on its trajectory's energy.", "known_errors": ["Against 15 barriers of small molecules on Ru, Rh, Ir and NiAl, derived from measurements (three are those of functionals that match molecular beams, one of them RPBE), the mean absolute error was 0.41 eV (46% of the mean size) in rev-vdW-DF2, 0.50 (55%) in r²SCAN+rVV10, 0.35 (39%) in optB88-vdW and 0.16 (18%) in RPBE. On average rev-vdW-DF2 put the 7 from the gas 0.56 eV (77%) too low, the 5 splittings on the surface 0.29 eV (31%) too low and the 3 recombinations 0.28 eV (22%) too high. In rev-vdW-DF2, 29 differences between them of over 0.2 eV (0.87 on average) were 58% off, and 86% had the right sign. So rev-vdW-DF2 missed our pass mark (0.2 eV and 25%, with differences under 50% off and 85% right in sign). RPBE met it. Trends between faces are barely tested. No measured case had a halogen, a precursor or a large ligand, or was on Mo or a silicide.", "A random 162 steps were searched again on PET-MAD alone, about three times as hard and from another seed. In rev-vdW-DF2 its top was over 0.1 eV lower (about 14% of a typical barrier) in 24, and that much higher in 11. Only 10 of the lower ones were converged saddles that lead to the products, and those were at most 0.5 eV lower.", "As a test of the program alone, VASP made r²SCAN+rVV10 single points on the same structures for 1099 steps of smaller fragments without spin. Its barriers differed from our DFT code's by a mean 0.004 eV (0.6% of their mean size), and by at most 0.03."], "outcome": "The top is a saddle that was converged on DFT's forces, with a negative curvature along its mode. DFT relaxations from its two sides gave the structures before and after it. Those could stop at 0.05 eV/Å, so either may be a shelf and no true minimum.", "top_above_the_reactants_eV": {"rev-vdW-DF2": 0.85, "r²SCAN+rVV10": 0.91, "optB88-vdW": 0.83, "RPBE": 0.83, "range": "0.08 eV, 9% of their mean size (0.08 eV without RPBE)"}, "top_above_the_free_molecule_eV": {"rev-vdW-DF2": -1.45, "r²SCAN+rVV10": -1.52, "optB88-vdW": -1.57, "RPBE": -0.56, "range": "1.01 eV, 79% of their mean size (0.12 eV without RPBE)", "signs": "agree"}, "reaction_energy_eV": {"rev-vdW-DF2": -0.17, "r²SCAN+rVV10": -0.11, "optB88-vdW": -0.27, "RPBE": -0.38, "range": "0.27 eV, 116% of their mean size (0.16 eV without RPBE)", "signs": "agree"}, "rates": {"about": "By transition-state theory, at kT/h over the highest in free energy of the top and the two sides, with no tunnelling, diffusion or count of equivalent paths. Where two fragments meet, a constant is per site, and is to be multiplied by both coverages. The adsorbate's atoms vibrate harmonically on a rigid slab, with imaginary modes and those under 50 cm⁻¹ raised to that, which understates the entropy of what is loosely bound.", "°C": [200, 300, 400], "forward": {"rev-vdW-DF2_zero_point_change_to_the_top_eV": -0.05, "rev-vdW-DF2_prefactor_over_the_top_at_300_°C_per_s": "9.3e+12", "log10_rate_constant_per_s": {"rev-vdW-DF2": [4.4, 5.9, 7.0], "r²SCAN+rVV10": [3.7, 5.4, 6.5], "optB88-vdW": [4.5, 6.1, 7.1], "RPBE": [4.6, 6.1, 7.2], "range": [0.9, 0.7, 0.7], "range_without_RPBE": [0.8, 0.7, 0.6]}}, "backward": {"rev-vdW-DF2_zero_point_change_to_the_top_eV": -0.02, "rev-vdW-DF2_prefactor_over_the_top_at_300_°C_per_s": "2.4e+12", "log10_rate_constant_per_s": {"rev-vdW-DF2": [1.7, 3.6, 4.9], "r²SCAN+rVV10": [1.7, 3.6, 4.9], "optB88-vdW": [0.8, 2.8, 4.2], "RPBE": [-0.3, 1.9, 3.5], "range": [2.0, 1.7, 1.4], "range_without_RPBE": [0.9, 0.8, 0.7]}}, "from_the_gas": {"about": "Of an ideal gas that is trapped at every collision, and then either leaves or takes this step, on 15 sites a nm².", "collisions_per_site_and_s_at_10_Pa": [12000.0, 11000.0, 10000.0], "log10_chance_per_collision": {"rev-vdW-DF2": [0.0, 0.0, 0.0], "r²SCAN+rVV10": [0.0, 0.0, 0.0], "optB88-vdW": [0.0, 0.0, 0.0], "RPBE": [0.0, 0.0, 0.0], "range": [0.0, 0.0, 0.0], "range_without_RPBE": [0.0, 0.0, 0.0]}}}, "in_rev-vdW-DF2": {"apart": {"CO2*": "O to 2 Sc (×2); C to 4 Sc and 1 Si", "CO*": "C to 2 Sc; O to 1 Sc", "O*": "O to 2 Sc"}, "along_the_path": {"before": {"eV_against_the_top_on_the_structures_mesh": -0.07, "parting_C2–O3_Å": 1.39, "bonded": "O to 1 Sc; C to 3 Sc and 1 Si; O to 2 Sc"}, "top": {"eV_against_the_top_on_the_structures_mesh": 0.0, "parting_C2–O3_Å": 1.54, "bonded": "O to 1 Sc; C to 2 Sc and 1 Si; O to 2 Sc and 1 Si"}, "after": {"eV_against_the_top_on_the_structures_mesh": -1.08, "parting_C2–O3_Å": 2.94, "bonded": "O to 1 Sc; C to 2 Sc and 1 Si; O to 2 Sc and 1 Si"}}, "at_the_top": {"bonds_to_the_slab_Å": {"O1–Sc(s)": [2.05], "C2–Si(s)": [2.11], "C2–Sc(s)": [2.35, 2.55], "O3–Si(s)": [2.18], "O3–Sc(s)": [2.2, 2.25]}, "own_bonds_Å": {"O1–C2": 1.31, "C2–O3": 1.54}, "bader_charge_e": -2.08, "bader_charges_e": {"O1": -1.19, "C2": 0.28, "O3": -1.17}, "work_function_eV": {"clean": 2.93, "with_it": 3.46}, "d_band_centre_of_the_bonded_atoms_when_clean_eV": 1.38, "largest_move_of_a_slab_atom_Å": 0.4, "wavenumbers_cm-1": "67 178 243 254 326 425 500 648 1132", "structure_Å": "O1 0.00 0.00 1.85; C2 0.45 -1.07 1.24; O3 -0.66 -2.13 1.10; Sc(s) -0.18 1.16 0.17; Si(s) 0.02 -1.33 -0.81; Sc(s) 2.50 -1.34 0.12; Sc(s) -2.58 -1.48 0.12; Sc(s) 0.10 -3.94 0.10"}}, "notes": ["No barrier was sought between the gas and its adsorbed state."], "doubts": ["Some of these results are doubtful; see the notes after them."], "notes_on_the_results": {"doubts": ["On a rigid slab the saddle has no imaginary mode, so its lowest one is left out of the rates."]}, "run_times": ["a search for a fragment's poses with the learned potential PET-MAD (67 atoms): 292 s on 16 vCPUs (AMD EPYC).", "a search for a step's saddles with the learned potential PET-MAD (67 atoms): 330 s on 16 vCPUs (Intel Xeon).", "rev-vdW-DF2 search for a saddle and its ends in our DFT code, with the learned potential PET-MAD choosing the steps (67 atoms): 534 s on 16 vCPUs (Intel Xeon).", "rev-vdW-DF2 relaxation of a slab in our DFT code (64 atoms): 66 s on 16 vCPUs (Intel Xeon).", "rev-vdW-DF2 single point on a slab in our DFT code, with a search for lower electronic states, 3 runs (64 to 67 atoms): 38 to 353 s each on 16 vCPUs (AMD EPYC, Intel Xeon).", "r²SCAN+rVV10 single point on a slab in our DFT code, with a search for lower electronic states, 2 runs (64 to 67 atoms): 132 to 267 s each on 16 vCPUs (AMD EPYC, Intel Xeon).", "optB88-vdW single point on a slab in our DFT code, with a search for lower electronic states, 2 runs (64 to 67 atoms): 47 to 68 s each on 16 vCPUs (AMD EPYC).", "RPBE single point on a slab in our DFT code, with a search for lower electronic states, 2 runs (64 to 67 atoms): 33 to 60 s each on 16 vCPUs (AMD EPYC, Intel Xeon).", "searches for saddles and their ends with a learned potential, and not DFT (67 atoms): 22 s on one shared H100.", "rev-vdW-DF2 force constants of an adsorbate by finite differences in our DFT code (67 atoms): 1,029 s on 16 vCPUs (Intel Xeon)."]}